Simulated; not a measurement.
{"formula": "SnTe", "space_group": "Fm-3m", "property": "the electronic and static permittivities, Born charges and optical vibrations at Γ", "method": {"name": "the dielectric response, starting from the crystal as relaxed in PBE", "program": "our DFT code", "as_run": ["Our DFT code calculated the response to a field and the vibrations at Γ by perturbation theory in PBE, for the relaxed crystal."], "in_general": "Perturbation theory gives the electronic permittivity and, except in most magnets, the Born charges. Where it can't take the ground state's functional, another stands in. Harmonic vibrations give the ions' part. Against measurements, r²SCAN's electronic permittivity was typically 5% off (HSE06's 2%), at worst 31% high or 66% low, and the top frequency 3%. Across 120 crystals, r²SCAN's static permittivity was typically 4% off below 20, and 21% above. Our DFT code gives the electrons' response and force constants. A repeat uses VASP. Our own scripts take slopes where runs give only forces or Berry phases, impose symmetry and sum rules, find the modes, and apply Gonze and Lee's formulas.", "caveats": ["In our tests r²SCAN's ε∞ was 7% above measurement in GaAs, but 29% in Cu₂O, whose band edge has d states."]}, "notes": ["Our DFT code calculated the response to a field and the vibrations at Γ by perturbation theory in PBE, for the relaxed crystal."], "caution": "Some of these results are doubtful; see the notes after them.", "structure": {"cell": {"a": 6.409}, "sites": [["Sn", "4a", 0, 0, 0], ["Te", "4b", 0.5, 0.5, 0.5]], "relaxed_in": "PBE", "starting_structure": "a measured one from the Crystallography Open Database"}, "values": {"electronic_permittivity": null, "static_permittivity": null, "refractive_index": null, "birefringence": null, "lowest_optical_vibration_at_Γ_in_cm⁻¹": null, "highest_vibration_at_Γ_without_the_longitudinal_shift_in_cm⁻¹": null, "highest_vibration_at_Γ_with_the_longitudinal_shift_in_cm⁻¹": null}, "notes_on_the_results": {"notes": ["This tool's values are printed only as calculated, and are too unsure to count as results. In PBE the gap is only 0.05 eV, which is under the limit that we set for relying on the response to a field.", "Electronic permittivity ε∞, with the ions held: 56.06. Well below the gap and above the vibrations, the mean gives a refractive index of 7.487. In PBE, whose gaps are usually too narrow, the least direct gap is only 0.05 eV, so the index and the figures that follow from it may be too large. In our tests r²SCAN's ε∞ was 7% above measurement in GaAs, but 29% in Cu₂O, whose band edge has d states.", "Born charges in e, as means over directions: Sn +7.16, Te −7.16.", "The static permittivity is too unsure to count as a result. A vibration at Γ is imaginary, at 69i cm⁻¹, so in PBE the crystal would distort, unless zero-point motion or heat holds it. The ions' response holds only at a minimum. Moving the atoms along the vibration at 69i cm⁻¹ would lower the space group to I4mm, R3m or Imm2, or further, depending on how its components are combined. From the electrons and the real vibrations alone, the static permittivity would be 56.1.", "Optical vibrations at Γ, without the longitudinal shift, in cm⁻¹: 69i* (×3). Those marked * are infrared-active. With the field that a long polar wave brings, the highest frequency in any direction is 79 cm⁻¹."], "on_the_method": {"caveats": ["This tool's values are printed only as calculated, and are too unsure to count as results.", "In PBE, whose gaps are usually too narrow, the least direct gap is only 0.05 eV, so the index and the figures that follow from it may be too large.", "The static permittivity is too unsure to count as a result. A vibration at Γ is imaginary, at 69i cm⁻¹, so in PBE the crystal would distort, unless zero-point motion or heat holds it."]}}, "run_times": {"this_calculation": ["Our DFT code, PBE DFPT Γ-point phonons, permittivity and Born charges with their ground state (2 atoms, 8×8×8 k-mesh, 16×16×16 non-uniform k-mesh for the field's response in a reduced basis): 1.7 min on 4 vCPUs (Intel Xeon)."]}}